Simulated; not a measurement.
{"formula": "Y6PdTe2", "space_group": "P-62m", "property": "electric field gradients and quadrupole couplings", "method": {"name": "r²SCAN+rVV10", "program": "our DFT code", "known_error": "In our tests on 74 crystals, none a known magnet or with a U, 83 quadrupole couplings lay typically 10% from the measured ones, but small ones can be far off, and in four salts with nearly degenerate d orbitals Fe's Mössbauer splittings were mostly 1.6 to 3 times too large."}, "notes": ["The gradients are for atoms at rest. Vzz is the tensor's principal value of largest size. A coupling is the size of eQVzz/h, for the isotope's tabulated quadrupole moment Q (Stone, IAEA, INDC(NDS)-0833, 2021). A site's number counts its element's sites in the structure's order.", "Spin–orbit coupling is left out, which can move the gradients at and beside Te. In our tests it moved some heavy elements' by next to nothing, and Bi's in Bi₂Se₃ by over half.", "The gradient at Pd is what is left of large parts that cancel. In our repeats of gradients over 0.3 × 10²¹ V/m² that passed our other checks, our DFT code's and VASP's sizes differed by over a quarter at 3 of 36 sites of Pd and 12 of 55 of Pt."], "caution": "Some of these results are doubtful; see the notes after them.", "structure": {"cell": {"a": 8.401, "c": 3.977}, "sites": [["Y", "3f", 0.4023, 0, 0], ["Y", "3g", 0.7544, 0, 0.5], ["Pd", "1a", 0, 0, 0], ["Te", "2d", "1/3", "2/3", 0.5]], "relaxed_in": "r²SCAN+rVV10", "starting_structure": "a calculated one from the Alexandria database"}, "values": {"sites": {"Y1": {"Vzz_1e21_V_per_m2": -4.38, "asymmetry": 0.64}, "Y2": {"Vzz_1e21_V_per_m2": -6.09, "asymmetry": 0.31}, "Pd": {"Vzz_1e21_V_per_m2": 15.2, "asymmetry": 0.01, "Vzz_axis": "along c", "isotope": "105Pd", "quadrupole_coupling_size_MHz": 243, "highest_NQR_line_MHz": 72.9}, "Te": {"Vzz_1e21_V_per_m2": -9.54, "asymmetry": 0.1}}}, "ground_state": {"method": "r²SCAN+rVV10", "program": "our DFT code", "energy_above_hull_meV_per_atom": 22, "magnetic_order": "ferromagnetic", "kind_of_order_is_decided_in_this_method": false}, "notes_on_the_results": {"notes": ["By Löwdin's projections, Pd's d orbitals hold 9.24 electrons, and dxy + dx²−y² − (dxz + dyz)/2 − dz² is +0.07, with z along the axis of Vzz. These counts move charge from anions to cations, so they compare only between sites with like neighbours, and to about 0.03 electron. A positive imbalance makes Vzz more positive, but uneven p orbitals, which aren't counted, often outweigh it.", "At Y1, Y2 and Te, a coarser mesh of k-points may change the gradient by up to a quarter, or by 0.04 × 10²¹ V/m² where it is small.", "The gradients are those of the magnetic state, whose order, uneven filling of the orbitals or slight distortion can give a site a gradient or an asymmetry that the structure's symmetry forbids. Where it makes a site's atoms differ, the largest is given. Vzz runs from −4.38 to −3.71 at Y1 and from −6.09 to −5.23 at Y2. An NQR line leaves out the hyperfine field of that order, which would split it.", "The remaining notes are on the crystal's structure and ground state.", "Another structure of this formula, one from the Materials Project in space group Pnma, lies 20 meV per atom below the crystal.", "The magnetic order is undecided, since the lowest states are too close to rank with confidence. DFT often gives a metal weak moments that the real one lacks, so this one's may not be real.", "In its magnetic order, a distortion strains the crystal by up to 0.4% and shifts atoms by up to 0.01 Å, which is averaged out in the structure that is given."]}, "run_times": {"this_property": ["Our DFT code, r²SCAN+rVV10 single point with electric field gradients, with its SCF unconverged (9 atoms, 1,632 k-points, spin-polarised): 16 min on 16 vCPUs (AMD EPYC).", "Our DFT code, r²SCAN+rVV10 single point with electric field gradients, 2 runs (9 atoms, spin-polarised): 2.9 min (768 k-points) and 5.4 min (1,632 k-points) on 16 vCPUs (AMD EPYC).", "Our DFT code, r²SCAN+rVV10 single point (9 atoms, 468 k-points, spin-polarised): 1.9 min on 16 vCPUs (AMD EPYC).", "Together these used 7.1 vCPU-hours."]}}